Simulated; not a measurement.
{"formula": "Na4(O2)F5", "space_group": "C2/m", "property": "effective masses", "method": {"name": "r²SCAN without spin–orbit coupling or phonons, as the bare bands' conductivity masses, averaged over each edge's carriers at 300 K", "program": "The DFT code and BoltzTraP2 26.3.1"}, "notes": ["A carrier's mass is the harmonic mean over directions.", "The distance to the next band is the least at one k-point, among the states within 0.1 eV of the edge.", "A density-of-states mass is that of one band with both spins which would hold as many carriers.", "The moments are held in their order, which a real crystal may have lost at 300 K. Another order, even of nearly the same energy, can halve or double a heavy mass.", "Values are capped at 50 mₑ. A heavier mass is only rough, and the interpolation's noise can make it far too light.", "Coordinates of k are in the reciprocal axes of the conventional cell.", "The remaining notes are on the crystal's structure and ground state.", "r²SCAN can choose the wrong magnetic order, or give one to a crystal that really has none."], "caution": "Some of these results are doubtful; see the notes after them.", "values": {"electron_mass_mₑ": 7.6, "electron_masses_by_direction_mₑ": {"along b": 4.2, "at 15° from the normal to the ab plane": 6.6, "at 15° from a": "over 50"}, "electron_density_of_states_mass_mₑ": 5.4, "effective_density_of_conduction_states_at_300_K_per_cm3": 3.1e+20, "conduction_bottom_at": "Γ", "distance_to_the_next_conduction_band_of_its_spin_eV": "over 5", "distance_to_the_conduction_bottom_of_the_other_spin_eV": 0.62, "hole_mass_mₑ": 8.3, "hole_masses_by_direction_mₑ": {"along a": 4.7, "along b": 7.0, "normal to the ab plane": "over 50"}, "hole_density_of_states_mass_mₑ": 9.1, "effective_density_of_valence_states_at_300_K_per_cm3": 6.8e+20, "valence_top_at": "near k = (0, 0.35, 0.5)", "distance_to_the_next_valence_band_of_its_spin_eV": 0.52, "distance_to_the_valence_top_of_the_other_spin_eV": 0.54}, "structure": {"cell": {"a": 11.514, "b": 3.336, "c": 8.167, "beta": 120.82}, "sites": [["Na", "4i", 0.2081, 0, 0.2976], ["Na", "4i", 0.4117, 0, 0.1062], ["O", "4i", 0.0088, 0, 0.5762], ["F", "2a", 0, 0, 0], ["F", "4i", 0.2113, 0, 0.8221], ["F", "4i", 0.377, 0, 0.6152]], "relaxed_in": "r²SCAN", "starting_structure": "a calculated one from the Alexandria database"}, "ground_state": {"method": "r²SCAN", "program": "dft", "energy_above_hull_meV_per_atom": 53, "magnetic_order": "ferromagnetic", "kind_of_order_is_decided_in_this_method": false}, "notes_on_the_results": {"notes": ["Electrons, whose edge lies at Γ: 4.22 mₑ along b, 6.62 at 15° from the normal to the ab plane and 150 at 15° from a, with a harmonic mean of 7.59. Their density-of-states mass, that of one band with both spins which would hold as many carriers as all their valleys do, is 5.39 mₑ. At the edge's own wavevector, the next band of its spin lies 6.34 eV higher. Among the states within 0.1 eV of the edge, that vertical distance is no smaller. The other spin's edge lies about 0.62 eV higher.", "Holes, whose edge lies at a point near k = (0, 0.35, 0.5): 4.73 mₑ along a, 6.99 along b and 180 normal to the ab plane, with a harmonic mean of 8.33. Their density-of-states mass, that of one band with both spins which would hold as many carriers as all their valleys do, is 9.06 mₑ. At the edge's own wavevector, the next band of its spin lies 0.74 eV lower. Among the states within 0.1 eV of the edge, that vertical distance falls to about 0.52 eV. The other spin's edge lies about 0.54 eV lower.", "HSE06 puts the valence top at zone-boundary point k = (1, 0, −0.5), so the holes' masses may differ from these.", "The gap of these bands, 0.73 eV, is well under HSE06's, 2.08, so their edges may be other states than the real ones, or have other shapes.", "The remaining notes are on the crystal's structure and ground state.", "The magnetic order is undecided, since the lowest states are too close to rank with confidence.", "The gap depends on the order: in r²SCAN and on the same k-points, another state, with opposed spins and no net moment, has a gap that is 0.06 eV wider.", "Where a spin is spread over several atoms, as here, the gap in r²SCAN was typically about half of HSE06's in our tests."], "on_the_method": {"known_error": "We have no test on magnets or on bands as narrow as its electrons' and holes', whose masses depend strongly on the functional, and whose real carriers often hop as small polarons."}}, "run_times": {"this_property": ["r²SCAN single point with band energies, 5 runs (11 atoms, 384 k-points, spin-polarised): from 9 s (bands at 1 k-point) to 26 s (bands at 320 k-points) on 16 vCPUs, summing to 77 s.", "BoltzTraP2, band interpolation and Boltzmann transport (11 atoms, 2 bands, 363 irreducible k-points): 3 s on 4 vCPUs (AMD EPYC).", "Together these used 21 vCPU-minutes."]}}